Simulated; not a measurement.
{"material": "amorphous Si₅₀N₃₃C₁₇ at 2.938 g/cm³", "family": "covalent amorphous films", "design": {"base": "Si", "second": "N", "second_percent": 33, "third": "C", "third_percent": 17, "fourth": null, "fourth_percent": 0, "packing": 105}, "nominal_atomic_percent": {"C": 17.0, "N": 33.0, "Si": 50.0}, "method": "One cell of this glass, which learned potentials quenched from the melt and DFT then relaxed. One cell's values scatter about the glass's. Springs hindered gas molecules from forming while it was hot, and where there is Si they also hinder any O from bonding to C or H. The density is an input. So fast a quench leaves far more dangling bonds than a real film has, and the composition may really crystallise or unmix. VASP then calculated the cells in r²SCAN+rVV10 at one k-point, without spin. A cell counts as relaxed if no force is over 0.15 eV/Å. A learned potential proposes how the ions follow a strain or a field, and directions in which it slides are pinned. That can leave one cell's modulus a fifth too high. The moduli are Voigt's averages, an upper bound. Neighbours are counted within 0.4 Å of the sum of their covalent radii but not across four-membered rings, and their means are over the atoms other than hydrogen. The mean bond length averages each kind of bond's median, and leaves out bonds to hydrogen. The formation energy is from the elements' crystals and molecules, whose runs had their own cutoff and k-meshes, with no correction. The electrons' responses are plain r²SCAN's. The spectrum is of independent electrons on a finer mesh, with the empty bands raised by HSE06's shift. The index is at 633 nm, from ε∞ in a finite field, with that spectrum's dispersion. A defect's absorption can pull a cell's index below √ε∞.", "check_against_measurements": {"summary": "Against measurements on deposited films, at their measured densities, this method's mean error, and its root-mean-square error in a change, were: Young's modulus 15% high and 31% (9 cases, and 4 with no value); index 31% high and 76% (10 cases, and 7 with no value); dielectric constant κ 4% low and 23% (13 cases, and 1 with no value). Over amorphous materials of all sorts, they were 1% high and 2% for 50 bond lengths, and 1% high and 13% for 53 coordination numbers. The index did no better than predicting no change. No formation energy or thermal conductivity was compared.", "properties": {"Young's modulus": {"bar": "missed, with an error in a change of 31%, against a bar of 22% and 143% for predicting no change", "least_change_taken_as_resolved": "37%"}, "dielectric constant κ": {"bar": "missed, with an error in a change of 23%, against a bar of 15% and 40% for predicting no change", "least_change_taken_as_resolved": "27%"}, "mean bond length": {"bar": "missed, with an error in a change of 2.7% among films, against a bar of 2% and 22% for predicting no change", "least_change_taken_as_resolved": "4%"}, "mean coordination number": {"bar": "missed, with an error in a change of 13% (15% among films), against a bar of 10% and 69% for predicting no change", "least_change_taken_as_resolved": "17%"}}, "failed": {"refractive index": "an error in a change of 76%, against a bar of 3.5% and 18% for predicting no change"}}, "atoms_in_the_cell": {"C": 17, "N": 32, "Si": 49}, "density_g_per_cm3": 2.938, "youngs_modulus_gpa": 266.25, "mean_coordination": 3.612, "mean_bond_length_angstrom": 1.866, "formation_energy_ev_per_atom": -0.514, "pressure_gpa": -5.323, "static_dielectric_constant": 12.239, "refractive_index": 2.681, "bulk_modulus_gpa": 149.364, "shear_modulus_gpa": 110.669, "electronic_dielectric_constant": 6.937, "hse06_gap_between_levels_at_gamma_ev": 0.726, "failures": [], "structure_from_the_learned_potential": {"cubic_cell_side_angstrom": 10.466, "positions_angstrom": {"C": [[4.237, 1.07, 9.06], [7.021, 7.438, 1.582], [6.147, 5.692, 9.673], [4.075, 10.286, 4.132], [8.419, 4.885, 0.871], [0.085, 10.122, 0.563], [10.286, 6.706, 4.846], [8.998, 2.758, 9.215], [3.212, 4.243, 9.688], [5.978, 2.864, 0.415], [2.349, 8.188, 5.878], [1.533, 8.878, 2.986], [5.577, 8.803, 9.51], [1.86, 2.036, 10.414], [5.226, 7.2, 4.425], [9.933, 8.985, 6.868], [0.851, 3.399, 4.813]], "N": [[5.044, 0.227, 1.289], [3.78, 6.933, 8.234], [5.494, 2.276, 3.271], [4.391, 8.094, 2.058], [1.631, 10.222, 8.301], [9.1, 9.213, 3.484], [5.381, 2.039, 6.231], [0.965, 4.13, 1.949], [4.439, 4.345, 7.547], [7.607, 0.587, 10.066], [3.23, 3.903, 2.656], [0.572, 7.747, 9.36], [1.736, 5.242, 7.025], [8.105, 8.238, 9.365], [7.659, 0.913, 2.294], [7.075, 4.347, 6.846], [4.808, 4.403, 4.851], [0.446, 5.042, 10.052], [2.239, 2.413, 7.387], [2.179, 6.598, 1.142], [5.07, 9.13, 6.599], [8.867, 5.873, 8.462], [1.797, 1.373, 2.807], [1.432, 0.429, 5.5], [5.61, 5.124, 2.224], [2.522, 6.161, 3.857], [7.634, 8.342, 5.48], [10.019, 7.301, 1.437], [6.345, 6.858, 7.184], [6.835, 0.273, 4.839], [2.795, 9.243, 0.18], [7.194, 10.357, 7.562]], "Si": [[5.13, 9.581, 2.64], [9.483, 7.62, 8.499], [8.731, 5.838, 4.117], [9.487, 3.136, 4.207], [9.34, 0.726, 9.828], [1.282, 9.315, 9.769], [9.291, 4.614, 9.676], [4.864, 3.876, 3.219], [5.375, 1.196, 4.663], [5.597, 6.904, 2.563], [2.856, 6.603, 6.788], [8.648, 3.986, 6.153], [7.16, 9.664, 9.182], [9.202, 1.694, 2.412], [9.496, 2.291, 7.377], [0.671, 6.644, 0.242], [0.868, 1.157, 1.301], [10.27, 8.924, 2.132], [8.523, 6.522, 1.841], [2.298, 5.37, 2.37], [4.438, 5.442, 8.947], [4.376, 10.017, 10.275], [6.763, 6.871, 5.44], [7.16, 2.203, 9.494], [5.727, 1.402, 7.839], [4.133, 8.736, 5.203], [7.16, 5.647, 8.052], [9.065, 0.082, 7.528], [1.482, 7.487, 4.319], [2.77, 8.206, 1.605], [5.476, 3.786, 6.322], [1.289, 9.564, 6.68], [1.626, 3.867, 0.098], [1.055, 2.049, 6.152], [7.415, 9.974, 3.326], [0.366, 5.065, 5.884], [6.512, 4.645, 0.765], [6.687, 9.612, 6.096], [2.411, 1.267, 8.691], [6.695, 7.489, 10.311], [1.794, 3.05, 3.197], [5.154, 7.955, 7.899], [6.112, 1.551, 1.755], [9.563, 3.906, 1.944], [2.185, 0.053, 3.874], [9.304, 8.374, 5.142], [3.974, 5.935, 4.94], [4.093, 2.619, 10.22], [2.747, 3.988, 7.785]]}}, "structure_relaxed_by_dft": {"cubic_cell_side_angstrom": 10.466, "positions_angstrom": {"C": [[4.07, 1.119, 9.214], [7.012, 7.493, 1.621], [6.127, 5.707, 9.686], [4.096, 10.276, 4.124], [8.417, 4.93, 0.85], [0.074, 10.061, 0.619], [10.318, 6.691, 4.846], [8.895, 2.859, 9.102], [3.144, 4.171, 9.702], [6.106, 2.861, 0.402], [2.402, 8.188, 5.868], [1.564, 8.869, 2.992], [5.616, 8.868, 9.497], [1.131, 1.989, 10.191], [5.23, 7.183, 4.433], [10.024, 8.952, 6.843], [0.828, 3.394, 4.801]], "N": [[5.116, 0.191, 1.296], [3.803, 6.96, 8.237], [5.493, 2.27, 3.275], [4.4, 8.074, 2.07], [1.666, 10.176, 8.305], [9.156, 9.226, 3.504], [5.256, 2.07, 6.242], [0.928, 4.078, 1.92], [4.396, 4.395, 7.528], [7.782, 0.63, 9.997], [3.207, 3.905, 2.667], [0.573, 7.738, 9.372], [1.739, 5.255, 7.014], [8.143, 8.213, 9.452], [7.659, 0.885, 2.303], [7.035, 4.362, 6.821], [4.776, 4.404, 4.831], [0.412, 5.05, 10.031], [2.201, 2.409, 7.41], [2.184, 6.586, 1.144], [5.143, 9.139, 6.591], [8.849, 5.894, 8.41], [1.82, 1.364, 2.761], [1.464, 0.424, 5.485], [5.608, 5.11, 2.208], [2.538, 6.153, 3.842], [7.652, 8.327, 5.383], [10.045, 7.271, 1.467], [6.373, 6.886, 7.187], [6.849, 0.29, 4.863], [2.803, 9.227, 0.204], [7.499, 10.115, 7.551]], "Si": [[5.156, 9.561, 2.636], [9.482, 7.622, 8.523], [8.796, 5.784, 4.049], [9.456, 3.134, 4.231], [9.554, 0.965, 9.779], [1.283, 9.301, 9.791], [9.255, 4.642, 9.624], [4.849, 3.862, 3.2], [5.367, 1.195, 4.689], [5.601, 6.879, 2.578], [2.875, 6.616, 6.802], [8.62, 4.018, 6.176], [7.253, 9.68, 9.191], [9.16, 1.721, 2.415], [9.462, 2.268, 7.334], [0.673, 6.629, 0.243], [0.775, 1.124, 1.33], [10.291, 8.907, 2.131], [8.512, 6.558, 1.825], [2.293, 5.354, 2.353], [4.398, 5.44, 8.977], [4.366, 10.032, 10.298], [6.769, 6.868, 5.447], [7.148, 2.17, 9.442], [5.407, 1.488, 7.927], [4.189, 8.742, 5.208], [7.13, 5.658, 8.062], [9.197, 0.039, 7.52], [1.519, 7.499, 4.304], [2.777, 8.197, 1.62], [5.426, 3.806, 6.311], [1.351, 9.547, 6.674], [1.495, 3.786, 0.047], [1.044, 2.033, 6.148], [7.457, 9.952, 3.368], [0.393, 5.074, 5.862], [6.54, 4.636, 0.75], [6.774, 9.619, 6.13], [2.254, 1.292, 8.78], [6.694, 7.526, 10.326], [1.785, 3.04, 3.176], [5.191, 7.989, 7.907], [6.124, 1.557, 1.753], [9.504, 3.972, 1.981], [2.213, 0.042, 3.853], [9.342, 8.364, 5.144], [3.966, 5.934, 4.923], [4.204, 2.649, 10.36], [2.726, 3.976, 7.805]]}}, "run_times": ["melt and quenches on learned NEPs in LAMMPS, and an anneal on PET-MAD-S 1.6, 6 runs (98 to 102 atoms): 3,416 to 3,981 s each on 4 vCPUs (AMD EPYC, Intel Xeon).", "r²SCAN+rVV10 relaxation in VASP, 6 runs (98 to 102 atoms): 373 to 802 s each on 16 vCPUs (AMD EPYC, Intel Xeon).", "r²SCAN response to a field in VASP, with no result: 51 s on 16 vCPUs (Intel Xeon).", "r²SCAN+rVV10 elastic constants in VASP, 6 runs (98 to 102 atoms): 651 to 1,404 s each on 16 vCPUs (AMD EPYC, Intel Xeon).", "HSE06 levels in VASP, 4 runs (98 to 102 atoms): 91 to 113 s each on 16 vCPUs (AMD EPYC).", "r²SCAN optical spectrum in VASP, 4 runs (98 to 102 atoms): 395 to 549 s each on 16 vCPUs (AMD EPYC, Intel Xeon).", "r²SCAN response to a field in VASP, 3 runs (98 to 102 atoms): 1,092 to 1,552 s each on 16 vCPUs (AMD EPYC).", "r²SCAN+rVV10 force constants in VASP, 3 runs (98 to 102 atoms): 563 to 725 s each on 16 vCPUs (AMD EPYC, Intel Xeon)."]}